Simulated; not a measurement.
{"formula": "LaAlO3", "space_group": "Imma", "property": "electric field gradients and quadrupole couplings", "method": {"name": "r²SCAN", "program": "dft", "known_error": "In our tests on 74 crystals, 83 quadrupole couplings of various elements lay typically 10% from the measured ones, and within 25% four times in five, though small ones can be far off."}, "notes": ["The gradients are for atoms at rest. Vzz is the tensor's principal value of largest size. A coupling is the size of eQVzz/h, for the isotope's tabulated quadrupole moment Q (Stone, IAEA, INDC(NDS)-0833, 2021). A site's number counts its element's sites in the structure's order.", "The remaining notes are on the crystal's structure and ground state.", "The gap in r²SCAN is typically 20 to 30% too narrow, by our tests."], "caution": "Some of these results are doubtful; see the notes after them.", "structure": {"cell": {"a": 5.36, "b": 7.572, "c": 5.374}, "sites": [["La", "4e", 0, 0.25, 0.4993], ["Al", "4a", 0, 0, 0], ["O", "4e", 0, 0.25, 0.9641], ["O", "8g", 0.25, 0.0183, 0.25]], "relaxed_in": "r²SCAN", "starting_structure": "a calculated one from the Open Quantum Materials Database"}, "values": {"sites": {"La": {"Vzz_1e21_V_per_m2": -2.76, "asymmetry": 0.69, "isotope": "139La", "quadrupole_coupling_size_MHz": 13.8, "highest_NQR_line_MHz": 2.8}, "Al": {"Vzz_1e21_V_per_m2": 0.039, "asymmetry": 0.86, "Vzz_axis": "along a", "isotope": "27Al", "quadrupole_coupling_size_MHz": 0.14, "highest_NQR_line_MHz": 0.038}, "O1": {"Vzz_1e21_V_per_m2": 2.22, "asymmetry": 0.28, "isotope": "17O", "quadrupole_coupling_size_MHz": 1.38, "highest_NQR_line_MHz": 0.407}, "O2": {"Vzz_1e21_V_per_m2": 2.17, "asymmetry": 0.05, "isotope": "17O", "quadrupole_coupling_size_MHz": 1.34, "highest_NQR_line_MHz": 0.403}}}, "measured": ["The measured quadrupole coupling of its La atoms is 7.1 ± 0.4 MHz, for ¹³⁹La, by nuclear magnetic resonance, on a powder, for the crystal whose published structure has space group R-3c (Spencer Noakes, thesis, 2013)."], "ground_state": {"method": "r²SCAN", "program": "dft", "energy_above_hull_meV_per_atom": 0, "magnetic_order": "none"}, "notes_on_the_results": {"notes": ["By Löwdin's projections, Al's p orbital along the axis of Vzz holds 0.46 electrons, and the two across it 0.46 each on average. These counts move charge from anions to cations, so they compare only between sites with like neighbours, and to about 0.03 electron. In our tests an imbalance of under 0.2 electron followed the gradient poorly.", "Where the asymmetry is near 1, Vzz's sign and axis say little.", "The remaining notes are on the crystal's structure and ground state.", "The crystal's relaxation began in space group Pnma with 20 atoms in the primitive cell, and ended within 0.03 Å of the higher symmetry of space group Imma."]}, "run_times": {"this_property": ["r²SCAN single point with electric field gradients (10 atoms, 7×7×7 k-mesh): 7 s on 4 vCPUs (AMD EPYC).", "r²SCAN single point (10 atoms, 7×7×7 k-mesh): 9 s on 4 vCPUs (AMD EPYC).", "Together these used 64 vCPU-seconds."]}}